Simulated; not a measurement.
{"property": "core-level binding energies and their shifts (XPS)", "surface": "Ge(100)-(2×1), with one OH and one H on each dimer, and every OH on the same side of the row", "species": "F2 (fluorine), after a reaction on the surface. It is split into 2 × F (bonded to the surface's Ge). Within the adsorbate 1 F–F bond opened. Within the slab 1 Ge–Ge bond opened.", "structure_from": "r²SCAN+rVV10 in our DFT code relaxed it, after a search with a learned potential. That search was for the whole adsorbate and met this product on the way, so other products may lie lower, and the barrier to it wasn't calculated. In that functional it lies at -6.52 eV from the clean slab and the free adsorbate.", "series": ["Core levels of the products of the adsorption of fluorinating gases on Ge(100)-(2×1), with one OH and one H on each dimer, and every OH on the same side of the row, changing the gas", "Core levels of the products of the adsorption of F2 on the hydroxylated (100) faces of Si and Ge, changing the share of Ge", "Core levels of the products of the adsorption of F2 on Ge(100), changing how the surface is ended"], "slab": "The slab was cut from the bulk crystal, with 7 atomic layers and an H-capped back. The lowest 2 layers and their H are held. The best arrangements from annealing with the learned potential PET-MAD-S were at most 0.01 eV lower in DFT. Here its cell has 56 Ge, 24 H, 4 O and 2 F in all, on 1.28 nm², which makes 0.78 of the added species per nm².", "definition": "A binding energy is the energy that takes one electron out of that atom's core shell, with the other electrons relaxed and the nuclei held, as in the main line of an X-ray photoelectron spectrum (XPS). It counts from the clean face's vacuum level, with the substrate's own lines held where they are on the clean face, as spectra are aligned in practice. A measured spectrum counts from the sample's Fermi level, and so lies several eV lower, so it's the distances between the lines here, the substrate's included, that compare with one. A shift is this line less the other, so that a positive one is a higher binding energy. Its initial-state part is the change in the depth of the shell's Kohn–Sham level without a hole, and its final-state part is the rest, which is negative where the hole is better screened. Satellites, multiplets and vibrations are left out.", "method": "Plane-wave PAW DFT in VASP 6.6.1, in r²SCAN, HSE06 and PBEsol, all on that one structure, with a cutoff of 450 eV, real-space projectors, Gaussian smearing of 0.05 eV, a shifted 2×2 mesh, and the Coulomb kernel cut off across the vacuum. The PAW files are Ge_d, H, O and F. Each energy is the difference of two self-consistent total energies, with and without the hole (ΔSCF). The hole is spherical and has no spin, and the rest of the core is frozen. The runs have no spin. The electron leaves the slab. Our own classical correction turns the thin slab, with a hole in every cell, into a thick solid with one hole. It treats the hole as a charge in a layered dielectric (after Komsa and Pasquarello, Phys. Rev. Lett. 110, 095505, 2013), whose permittivity is the slab's own answer to a field in r²SCAN. With a hole the bands' fillings are held, with few or no empty bands, so VASP's warnings of too few bands and of their order are expected. The energy is minimised until a step gains under 3 meV, or for at most 16 steps (twice, if those still gain over 30), in PBEsol from the ground state's orbitals, and then in each other functional from the last one's. That aims at the state which grows out of the ground state, though where the hole pulls an empty level down, electrons can drift into it. Ge's 3d shell is in the valence, so a hole in its 3p shell stands in for one in 3d. HSE06 took one point of that mesh, plus r²SCAN's change from there to the whole mesh. Charges are Bader's, from critic2, and count the hole's own. They're only a rough guide to a shift, since a hole makes its atom's basin swell, and the border between two atoms of one element moves easily. So a species' gain of Bader electrons overstates what the hole draws from the slab, most of all where its atom is bonded to the surface. A bond here is a distance within about 0.4 Å of the sum of two covalent radii.", "scale": "The calculation gives only differences, so each functional is made to match one measured line of each element, which no shift depends on: F 1s at 694.31 eV in HF gas (as given by Beach, 1985); Ge 3d5/2 at 36.85 eV in GeH4 gas (our estimate from the unresolved doublet's 36.9 eV in Perry and Jolly, 1973, on a later calibration).", "known_errors": "Our lab check was on bare and ended faces of Si, Ge, diamond and SiC, small organic molecules on Si and Ge, and bare III–V faces. r²SCAN missed 31 measured shifts between two lines of one element in one sample by 0.12 eV on average, or 25% of their mean size (HSE06 by 0.12 eV and PBEsol by 0.14 eV), and by 0.6 at most, and had the right sign in 24 of the 25 of 0.2 eV or more. It missed 6 distances between lines of unlike elements by 0.17 eV on average, or 0.06% (HSE06 by 0.16 eV and PBEsol by 0.24 eV), and by 0.3 at most. In a change of those from one species or surface to another it missed by 0.23 eV, or 25% of the changes' mean size. That met our own marks. On the molecules by which we chose the PAW files, r²SCAN's shifts differed on average from those of all-electron PySCF, whose whole core relaxes, by 0.03 eV for F (3%; 8 molecules; 0.01 eV in the final-state part alone) and 0.04 eV for Ge (1%; 5 molecules; 0.10 eV in the final-state part alone). In tests on a few insulators and semiconductors, a line moved by 0.03 eV on average and 0.16 at most with the holes twice as far apart, at the same coverage (21 holes, in PBEsol); by 0.03 eV on average and 0.10 at most with a thicker slab (9 holes, in PBEsol); by 0.01 eV on average and 0.08 at most with a finer k-mesh (15 holes, in PBEsol); by 0.03 eV on average and 0.13 at most with a cutoff of 600 eV and exact projectors (9 holes, in r²SCAN). No shift of a surface species from a free molecule was checked against measurements, and such a one also has the error of the face's vacuum level. The lines are for this coverage, and include the field of the species in the other cells. In three PBEsol tests outside metals, a quarter of the coverage moved a line by 0.14 to 0.37 eV, or 14 to 27% of the species' change to the vacuum level. A line also depends on its structure: bonds 0.02 Å shorter moved one molecule's Hf 4f by 0.22 eV.", "substrate": {"about": "Its own lines are of a hole on one atom near the clean slab's middle, which is only 6 Å under its outermost atoms, moved by their initial-state shifts to the mean of that element's atoms there.", "binding_energy_eV": {"Ge 3d5/2": {"r²SCAN": 33.84, "HSE06": 33.95, "PBEsol": 33.87}}, "standard_deviation_of_those_atoms'_levels_in_r²SCAN_eV": {"Ge": 0.11}, "electronic_permittivity_in_the_slab's_middle_in_r²SCAN": 15.4, "change_of_the_vacuum_level_from_the_clean_face's_in_r²SCAN_eV": 0.23}, "lines": [{"line": "F 1s", "atom": "F1", "which_is": "F, bonded to Ge of the surface", "atoms_like_it_with_itself": 2, "bond_lengths_ang": {"surface Ge": [1.75]}, "height_over_the_clean_face's_outermost_heavy_atom_ang": 0.2, "binding_energy_eV": {"r²SCAN": 689.12, "HSE06": 689.08, "PBEsol": 689.1}, "shifts": [{"from": "free F2's F bonded to F", "eV": {"r²SCAN": -7.62, "HSE06": -7.65, "PBEsol": -7.74}, "initial-state_part_in_r²SCAN_eV": -4.03, "final-state_part_in_r²SCAN_eV": -3.59}], "in_r²SCAN": {"bader_charge_without_and_with_the_hole_e": [-0.71, 0.01], "species'_gain_of_bader_electrons_with_the_hole": 0.3, "range_of_the_like_atoms'_initial-state_shifts_from_this_one_eV": [0.0, 0.3], "correction_for_the_hole's_images_already_included_eV": 2.44}}, {"line": "Ge 3d5/2", "atom": "Ge2", "which_is": "surface Ge bonded to O and 2 Ge, and to F of the species", "atoms_like_it_with_itself": 1, "bond_lengths_ang": {"O": [1.81], "Ge": [2.44, 2.46], "species F": [1.75]}, "height_over_the_clean_face's_outermost_heavy_atom_ang": -1.5, "binding_energy_eV": {"r²SCAN": 35.03, "HSE06": 35.17, "PBEsol": 34.94}, "shifts": [{"from": "the substrate's own line", "eV": {"r²SCAN": 1.18, "HSE06": 1.22, "PBEsol": 1.07}, "initial-state_part_in_r²SCAN_eV": 0.59, "final-state_part_in_r²SCAN_eV": 0.59}], "in_r²SCAN": {"bader_charge_without_and_with_the_hole_e": [1.27, 1.23], "correction_for_the_hole's_images_already_included_eV": 2.22}}, {"line": "Ge 3d5/2", "atom": "Ge3", "which_is": "surface Ge bonded to H and 2 Ge, and to F of the species", "atoms_like_it_with_itself": 1, "bond_lengths_ang": {"H": [1.54], "Ge": [2.42, 2.43], "species F": [1.78]}, "height_over_the_clean_face's_outermost_heavy_atom_ang": -1.6, "binding_energy_eV": {"r²SCAN": 34.82, "HSE06": 34.94, "PBEsol": 34.75}, "shifts": [{"from": "the substrate's own line", "eV": {"r²SCAN": 0.98, "HSE06": 0.98, "PBEsol": 0.88}, "initial-state_part_in_r²SCAN_eV": 0.44, "final-state_part_in_r²SCAN_eV": 0.54}], "in_r²SCAN": {"bader_charge_without_and_with_the_hole_e": [0.92, 0.79], "correction_for_the_hole's_images_already_included_eV": 2.18}}], "agreement_of_the_functionals": {"shifts_whose_sign_they_agree_on": 3, "shifts_whose_sign_they_disagree_on": 0, "their_mean_span": "0.12 eV, or 4% of the shifts' mean size"}, "clean_face's_top_atoms'_binding_energies_in_r²SCAN_eV": ["Ge bonded to O and 3 Ge, 1.7 Å deep: 34.35", "Ge bonded to H and 3 Ge, 1.6 Å deep: 33.93", "Ge bonded to 4 Ge, 2.9 Å deep: 33.77"], "structure": {"about": "In Å, with z along the outward normal. The atoms with lines are numbered, and the rest of the species and the slab's nearest atoms follow.", "cell_ang": [[11.313, 0.0, 0.0], [0.0, 11.313, 0.0], [0.0, 0.0, 22.0]], "atoms": ["F1 0.00 0.00 0.00", "Ge2 -0.46 0.04 -1.69", "Ge3 2.46 -2.98 -1.82", "F 1.28 -1.83 -1.15", "H 3.10 -3.60 -0.57", "O -1.79 1.24 -1.42", "H -1.78 1.46 -0.48", "Ge 1.00 -4.43 -3.10", "Ge 3.91 -1.51 -3.10", "Ge 1.15 1.24 -3.08", "Ge -1.72 -1.65 -2.97", "H 2.13 2.03 0.32"]}, "run_times": ["the ground state of a slab in VASP, in PBEsol and then r²SCAN, with its answer to a field (86 atoms): 787 s on 16 vCPUs (Intel Xeon).", "the ground state of a slab in VASP, in PBEsol and then r²SCAN and then HSE06 (86 atoms): 2,335 s on 16 vCPUs (Intel Xeon).", "a core hole of a slab in VASP, in PBEsol and then r²SCAN, 3 runs (86 atoms): 553 to 690 s each on 16 vCPUs (AMD EPYC, Intel Xeon).", "a core hole of a slab in VASP, in PBEsol and then r²SCAN and then HSE06, 3 runs (86 atoms): 1,156 to 1,770 s each on 16 vCPUs (AMD EPYC)."]}